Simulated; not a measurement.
{"film": "amorphous In–Sn oxide (In:Sn = 9:1)", "defect": "an oxygen vacancy", "series": "Oxygen vacancies in amorphous In–Sn oxide (In:Sn = 9:1), from site to site", "method": "Plane-wave PAW DFT in our DFT code, at the one k-point (¼, ¼, ¼) and at the film's own fixed lattice. r²SCAN found the structures, with the middle of a smooth cutoff at 330 eV in the searches and then at 540 eV. HSE06, DD-PBE0 and HISS are single points at those structures, at 510 eV. DD-PBE0 has 1/ε∞ = 0.242 of exact exchange, by the film's calculated ε∞, and HISS is a double range-separated hybrid. An even number of electrons was relaxed without spin, and then tested for a lower magnetic state in r²SCAN, but in the hybrids only at saddles with a narrow gap. \"HSE06, relaxed\" is no single point, but has each structure converged again in HSE06. At each charge DFT relaxed starting structures about the site, and for a full shell that stayed there a learned potential proposed more. The lowest form at the site was taken, which needn't be the lowest in the cell. Where hops were searched, it then settled, step by step, into any lower minimum that it reaches with its electrons kept, either over less than 0.2 eV or, if that minimum is no hop away, by a way no higher than its lowest hop. Values are for the settled form unless they say otherwise. A vacancy lies at that O site of the perfect film which is left over when all O are matched to those by the least movement, so it can move while trapped electrons stay on some of the same metals. An ionised one often settles at another site, and its main level then includes that move. Annealing, which wasn't done, would let an ionised one find lower sites and the glass close up further about it, and so raise its levels. Where no other start held two electrons, some moved metals or an O by 1 to 3 Å to make room for them, and how fast such a form arises is unknown. A formation energy has the Fermi level at the conduction edge, counts O from ½O₂ and H from ½H₂ at rest, and has Kumagai and Oba's correction for a charge's images. A level (q/q′) is the Fermi level at which those charges tie. Levels are counted from the same method's conduction edge in the perfect cell, with its atoms at rest, so a negative one is in the gap and a positive one in the band. That edge is at Γ, from a 2×2×2 mesh. Electrons that spread over more than a quarter of the atoms are the band's, and give no value. Atoms' shares and charges, lengths and harmonic wavenumbers are r²SCAN's. A free energy adds the ideal gas and three modes for each atom that comes or goes, and no other change in the film's vibrations or edges. To see whether the glass itself had relaxed, each full shell's form was undone, with any missing O put back in the best of up to 25 holes. A form one hop away wasn't, and may include such a gain. It's the end of one of the lowest few hops, and others may end lower. A metal counts as bonded to O and to H within 2.65 and 2.45 Å for In and 2.6 and 2.35 Å for Sn. A bond to O is broken or made if it passes that by 0.15 Å on both sides. Coordinates are in Å from the O, the vacant site, the H or the middle of two H.", "film's_making": "The film is modelled by 6 cubic and periodic cells of 153 atoms, with no surface and no hydrogen of their own. They're fully oxidised (In at +3, Sn at +4), so no cation dopes them, and they have no carriers. A learned potential cooled each from a melt, at 30 K/ps from 1,900 to 700 K, at no pressure. Its cations began mixed at random, and cells so small can't show whether they would separate. 6 more of this film's cells were dropped for beginning to crystallise. r²SCAN relaxed the cells to zero pressure, though a cube keeps a shear stress, mostly of 1 to 2 GPa, and aged them: it put a vacancy (neutral, and +2) or a proton at each O, or a hydride beside each metal atom, relaxed, undid that and relaxed again, and kept forms that were over 0.04 eV lower with no O–O or metal–metal bond. A wider search can still find lower ones. A sputtered or ALD film isn't made so, and its structure may differ.", "known_errors": "A random sample of defects was repeated, across some tens of amorphous oxides of In or Sn with various other cations. At the same structures, 34 r²SCAN levels differed in VASP by 0.03 eV, and 70 formation energies by 0.05 (root mean squares; 2 and 4% of the gap). From each method's conduction edge, 136 levels lay on average 0.53 eV higher in r²SCAN than in the RPA with G₀W₀'s edge, and 0.38 higher in HSE06 (20 and 14% of G₀W₀'s gap). DD-PBE0's and HISS's differed from the RPA's by 2 and 4% of it (root mean squares), though their gaps are 19 and 23% wider. None of those was a one-electron level, or that of a hydroxyl's own search. The following tests are of the same methods in amorphous In–Ga–Zn oxides, and not in this film. At 34 sites r²SCAN's search was repeated with twice the effort and another seed. Of their 60 forms, 49 kept their energy within 0.05 eV. Seven came out lower, by up to 0.4 eV (about 30% of r²SCAN's gap), and four higher, by up to 0.75. Forms in five compositions were relaxed again in cells eight times as large, in r²SCAN at the lower cutoff and with no new search. Some bare vacancies then gave their electrons to the band, and fell by 0.4 to 1.5 eV (30% of r²SCAN's gap or more), so the small cell can hold forms that a film wouldn't. They were all three neutral ones whose filled level lay within 0.3 eV of the conduction edge, three of 13 from there to 0.7, and seven of nine at +1 within 0.6, but none of 13 deeper forms. With electrons kept at the defect, 39 levels moved by 0.05 eV (root mean square; 4% of that gap), and 81 formation energies by 0.06, but 20 others, in which more than five atoms move over 0.5 Å, by 0.18 (15%). Where the ionised vacancy barely stays at its site, how far it settles depends on the search. ", "lab_check": "Nothing that this method gives for defects in this film has been checked against measurements. Against six measured amorphous oxides with Sn or Mg, HSE06's gaps were on average 31% too narrow, and HISS's and DD-PBE0's 12 and 15% off (root mean squares). What follows is of the same method in oxides of In, Ga and Zn alone. We found no measured thermodynamic level or formation energy of this defect in an amorphous film, so those and their trends with composition are unchecked. In crystalline ZnO, each method makes the vacancy deep, with no stable +1 charge, as is observed. Its filled level's depth there was 32% (1.0 eV) less than its absorption peak's energy in HSE06, which misses our bar of 0.8 eV, and 9 to 11% less in DD-PBE0 and HISS. With no bar set, 53 neutral vacancies' filled levels in amorphous InGaZnO₄ were compared with the mean optical depths of states in two sorts of transistor, which were put down to vacancies only by comparison with DFT. On average HSE06's were 17 and 31% too shallow, DD-PBE0's 36 and 13% too deep, and HISS's within 15%. HSE06's gap of amorphous InGaZnO₄ is 21% under measured ones, and DD-PBE0's and HISS's are 8 to 9% over.", "cell": {"atoms": "In54 Sn6 O93", "side_Å": 12.66, "film's_density_g/cm³": 6.94}, "site": "cell 3, site 122 (In4), an O that was chosen at random, apart from its cell's others", "that_O_in_the_perfect_film": {"its_metals_(and_how_many_O_each_has)": "In at 2.10 Å (5 O), In at 2.20 Å (5 O), In at 2.21 Å (7 O), In at 2.28 Å (5 O)", "Bader_charge_e": -1.29, "electron's_potential_energy_over_the_mean_at_O_eV": -0.23, "atoms_within_3.5_Å_xyz": "O 0.00 0.00 0.00; In 0.50 -0.99 1.78; In 0.92 -1.49 -1.34; In -2.18 0.15 -0.34; In 1.04 1.88 -0.76; O -0.88 1.97 -1.54; O 1.77 0.22 -2.13; O 1.17 -2.53 0.47; O -2.56 0.44 1.73; O 1.12 2.78 1.10; O -2.43 -2.05 -0.35; O -2.18 -0.36 -2.42; O 0.29 0.43 3.33"}, "cell's_gap_eV": {"r²SCAN": 1.15, "HSE06": 2.1, "DD-PBE0": 2.72, "HISS": 3.06, "HSE06, relaxed": 2.2}, "calculated_static_permittivity_in_the_correction": 17.5, "charges": [{"charge": "+2", "starting_structures": "27, of which 1 went to another place or bonding", "film's_change": {"furthest_move": "O by 0.88 Å", "move_over_0.5_Å": "4 O and 1 In", "bonds_broken": "4 In–O", "bonds_made": "2 In–O"}, "atoms_within_3.5_Å_xyz": "O 1.62 0.34 -1.61; O -0.92 1.83 -1.35; In 0.86 -1.51 -1.74; O 0.96 -2.35 0.15; In 0.56 -1.53 1.96; In -2.51 0.22 -0.45; In 1.07 2.32 -0.90; O -2.55 0.38 1.66; O -2.41 -1.96 -0.41; O 0.31 0.18 3.14; O 1.15 2.86 1.07; O -2.20 -0.35 -2.46", "formation_energy_eV": {"r²SCAN": 2.57, "HSE06": 2.51, "DD-PBE0": 3.07, "HISS": 3.47, "HSE06, relaxed": 2.6}, "of_which_the_images'_correction_in_r²SCAN_eV": 0.27, "a_lower_form_one_hop_away": {"hop": "the vacancy moves", "barrier_in_r²SCAN_eV": 0.41, "formation_energy_eV": {"r²SCAN": 2.39, "HSE06": 2.43, "DD-PBE0": 2.99, "HISS": 3.53, "HSE06, relaxed": 2.52}}}, {"charge": "+1", "starting_structures": "5, of which 5 gave electrons to the conduction band", "no_form": "r²SCAN found none here, and the hybrids weren't tried."}, {"charge": "0", "starting_structures": "35, of which 11 gave electrons to the conduction band", "trapped_electrons": {"of_the_highest_filled_level": "In with 4 O has 19% (and gains 0.59 e), In with 4 O has 6% (and gains 0.23 e), In with 5 O has 6% (and gains 0.19 e)", "closest_of_those_metals": "In–In at 3.02 Å, against 3.19 in the perfect film"}, "film's_change": {"furthest_move": "In by 0.42 Å"}, "atoms_within_3.5_Å_xyz": "In 0.43 -0.81 1.65; In 0.92 -1.50 -1.25; In -2.29 0.08 -0.35; O -0.91 1.85 -1.36; O 1.64 0.33 -1.83; In 1.10 2.27 -0.95; O 1.17 -2.56 0.54; O -2.57 0.46 1.72; O 1.15 2.81 1.05; O -2.44 -2.10 -0.36; O -2.20 -0.39 -2.42; O 0.25 0.51 3.32; In -0.72 0.83 -3.26; O -1.10 -1.95 2.67", "trapped_electrons'_Kohn–Sham_level_eV": {"r²SCAN": 0.07, "HSE06": -0.22, "DD-PBE0": -0.78, "HISS": -0.5, "HSE06, relaxed": -0.56}, "formation_energy_eV": {"r²SCAN": 3.62, "HSE06": 3.44, "DD-PBE0": 3.47, "HISS": 4.02, "HSE06, relaxed": 3.42}}], "level_(+2/0)_from_the_conduction_edge_eV": {"r²SCAN": 0.52, "HSE06": 0.47, "DD-PBE0": 0.2, "HISS": 0.27, "HSE06, relaxed": 0.41}, "that_level_with_the_lower_forms_one_hop_away_eV": {"r²SCAN": 0.61, "HSE06": 0.5, "DD-PBE0": 0.24, "HISS": 0.24, "HSE06, relaxed": 0.45}, "stable_charge_at_the_conduction_edge,_before_any_hop": {"r²SCAN": "+2", "HSE06": "+2", "DD-PBE0": "+2", "HISS": "+2", "HSE06, relaxed": "+2"}, "those_methods_agree_on_it": true, "notes": ["At charge 0, in r²SCAN and HSE06, the highest filled level lies over the conduction edge or within 0.3 eV of it, so in a larger cell the band may take its electrons.", "At charge 0, r²SCAN's search found a way under 0.2 eV high on which it gives electrons to the conduction band."], "note_on_the_runs": "A run of rough relaxations has up to four, with the time of all and the steps of the longest.", "run_times": ["rough r²SCAN relaxations of a search, in our DFT code, 30 runs (152 to 153 atoms): 99 to 1,857 s each on 4 vCPUs (AMD EPYC, Intel Xeon).", "relaxations with a learned potential, and not DFT, 2 runs (152 atoms): 6 to 7 s each on one shared H100.", "r²SCAN relaxation and single point, in our DFT code, 3 runs (152 to 153 atoms): 318 to 440 s each on 8 vCPUs (Intel Xeon).", "single points in HSE06, DD-PBE0, HISS, with the search for lower states, in our DFT code, 3 runs (152 to 153 atoms): 38 to 45 s each on one H100.", "HSE06 relaxation and single point, in our DFT code, 3 runs (152 to 153 atoms): 23 to 25 s each on one H100.", "the molecule O₂ in each method, in our DFT code (2 atoms): 290 s on 8 vCPUs (AMD EPYC).", "r²SCAN force constants by finite differences, in our DFT code (153 atoms): 442 s on 8 vCPUs (Intel Xeon).", "single points in r²SCAN, HSE06, DD-PBE0, HISS, with the search for lower states, in our DFT code (153 atoms): 149 s on one H100.", "single points in HSE06, with the search for lower states, in our DFT code (153 atoms): 39 s on one H100."]}